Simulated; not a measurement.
{"formula": "Sr4Au5Ge2", "space_group": "P2/m", "property": "Mössbauer parameters", "of": {"nucleus": "197Au"}, "method": {"name": "r²SCAN", "program": "dft", "known_error": "Those of linear gold(I) were 11 to 38% too small, and those of square-planar gold(III) up to 1.9 mm/s off, most of all where the measured one is near zero."}, "notes": ["Spin–orbit coupling is left out, which can move the gradients at and beside Au. In our tests it moved some heavy elements' by next to nothing, and Bi's in Bi₂Se₃ by over half.", "The line was fitted to shifts from −1.47 to +2.45 mm/s, so one outside that range may be further off."], "structure": {"cell": {"a": 7.549, "b": 4.394, "c": 8.562, "beta": 91.67}, "sites": [["Sr", "2m", 0.2338, 0, 0.3805], ["Sr", "2m", 0.2744, 0, 0.8682], ["Au", "1b", 0, 0.5, 0], ["Au", "2n", 0.0854, 0.5, 0.6494], ["Au", "2n", 0.3516, 0.5, 0.1285], ["Ge", "2n", 0.4335, 0.5, 0.6274]], "relaxed_in": "r²SCAN", "starting_structure": "a calculated one from the Alexandria database"}, "values": {"sites": {"Au1": {"isomer_shift_mm_per_s": null, "quadrupole_splitting_mm_per_s": 3.9, "Vzz_1e21_V_per_m2": 34.8, "asymmetry": 0.59, "Vzz_axis": "along b"}, "Au2": {"isomer_shift_mm_per_s": null, "quadrupole_splitting_mm_per_s": 3.67, "Vzz_1e21_V_per_m2": 33.6, "asymmetry": 0.44, "Vzz_axis": "along b"}, "Au3": {"isomer_shift_mm_per_s": null, "quadrupole_splitting_mm_per_s": -4.16, "Vzz_1e21_V_per_m2": -36.4, "asymmetry": 0.69, "Vzz_axis": "at 16° to its shortest bond (to Ge)"}}}, "ground_state": {"method": "r²SCAN", "program": "dft", "energy_above_hull_meV_per_atom": 89, "magnetic_order": "none"}, "notes_on_the_results": {"notes": ["The parameters are for atoms at rest. Velocities are for the γ ray of 77.3 keV. The splitting has the sign of eQVzz, for the ground level's tabulated quadrupole moment Q of +547 mb (Stone, IAEA, INDC(NDS)-0833, 2021). A site's number counts its element's sites in the structure's order.", "At Au1 the isomer shift comes out as +4.17 mm/s.", "At Au2 the isomer shift comes out as +4.96 mm/s.", "At Au3 the isomer shift comes out as +5.33 mm/s.", "By Löwdin's projections in the DFT code, Au1's d orbitals hold 9.70 electrons, and dxy + dx²−y² − (dxz + dyz)/2 − dz² is −0.03, with z along the axis of Vzz; Au2's d orbitals hold 9.68 electrons, and dxy + dx²−y² − (dxz + dyz)/2 − dz² is +0.01, with z along the axis of Vzz; Au3's d orbitals hold 9.68 electrons, and dxy + dx²−y² − (dxz + dyz)/2 − dz² is +0.06, with z along the axis of Vzz. These counts move charge from anions to cations, so they compare only between sites with like neighbours, and to about 0.03 electron. A positive imbalance makes Vzz more positive, but uneven p orbitals, which aren't counted, often outweigh it.", "The isomer shift is against a source in Pt, from the density at the nucleus by a straight line that is fitted to the measured shifts of 12 sites. It misses those by nearly a fifth of their range, so the shift isn't given as a value."]}, "run_times": {"this_property": ["r²SCAN single point with electric field gradients (11 atoms, 672 k-points): 2.1 min on 4 vCPUs (Intel Xeon).", "r²SCAN single point with electric field gradients on a coarser k-mesh as a check (11 atoms, 320 k-points): 39 s on 4 vCPUs (Intel Xeon).", "r²SCAN single point (11 atoms, 320 k-points): 28 s on 16 vCPUs (Intel Xeon).", "Together these used 18 vCPU-minutes."]}}